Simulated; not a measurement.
{"formula": "Ta3N5", "space_group": "Cmcm", "property": "a dopant's or impurity's charge states, levels and formation energy", "of": {"defect": "interstitial Co"}, "series": ["Guests between the atoms in Ta3N5 (Cmcm)", "Co between the atoms in different crystals"], "results": {"r²SCAN": {"method": {"name": "r²SCAN supercell at one k-point, searched from several starting structures in PBEsol, with more supplied afterwards, corrected for its size, and set against HSE06's band edges, with the energies of the states that are stable or nearly so from a larger supercell of 160 atoms", "program": "VASP 6.6.1 for the supercells and the alignment of the band edges, and our DFT code for the host's permittivities, gap in HSE06 and competing phases, with our own scripts for the search, the relaxations and the size correction", "known_error": "As it's run here, against 10 measured levels of interstitials (all in Si or Ge), this method was 0.08 eV off on average, or 7% of the gap (18% at worst), where guessing mid-gap is 27% off. Any that it didn't find in the gap (2) count as at its edge. That passed our mark. The tests of the method as it's run here weren't blind: the calculation, and our rules for which values count, were refined after results on those cases had been seen, though nothing was fitted to them. Formation energies were checked only for 8 interstitial 3d metals in Si, and were 0.43 eV (16%) from measured ones on average, and mostly too low.", "formation_energies": "They are VASP's, all lowered by 0.07 eV, which is our DFT code's difference from it on single points at a charge of +1, each with its own elements. That is because VASP's PAW files here are lighter."}, "values": {"host_band_gap_in_HSE06_eV": 2.27, "stable_charges": [4, 3, 2, 1, 0], "transition_levels": [{"charges": "+4/+3", "above_valence_band_eV": 0.18, "below_conduction_band_eV": 2.09}, {"charges": "+3/+2", "above_valence_band_eV": 0.42, "below_conduction_band_eV": 1.85}, {"charges": "+2/+1", "above_valence_band_eV": 1.09, "below_conduction_band_eV": 1.18}, {"charges": "+1/0", "above_valence_band_eV": 2.16}], "formation_energy_with_fermi_level_at_valence_band_top_eV": {"+4": -2.6, "+3": -2.42, "+2": -2.0, "+1": -0.91, "0": 1.25, "-1": 3.75}, "growth_for_these_energies": {"favours_the_defect": "most", "chemical_potentials_from_elements_at_0_K_eV": {"Co": 0.0}, "in_equilibrium_with": ["elemental Co"]}, "unpaired_electrons": {"+4": 1, "+3": 0, "+2": null, "+1": 2, "0": 1}, "capture_of_a_carrier": {"charge_before": 2, "captures": "electron", "zero_phonon_line_eV": 1.18, "relaxation_energy_eV": 0.74, "mean_phonon_energy_meV": 50, "huang_rhys_factor": 14.8, "classical_barrier_to_nonradiative_capture_eV": 0.07, "emission_peak_if_radiative_eV": null, "emission_width_at_300_K_eV": null}}, "bader_charges": {"method": "Bader's partition of r²SCAN's density in our DFT code, on VASP's structures and spins, in units of e. They are usually much smaller than formal charges.", "by_the_cell's_charge": {"+4": {"guest": 1.17, "nearest_neighbours": [{"element": "N", "count": 6, "mean_charge": -1.49, "in_the_perfect_crystal": -1.59}]}, "+3": {"guest": 1.09, "nearest_neighbours": [{"element": "N", "count": 6, "mean_charge": -1.53, "in_the_perfect_crystal": -1.59}]}, "+2": {"guest": 0.94, "nearest_neighbours": [{"element": "N", "count": 5, "mean_charge": -1.59, "in_the_perfect_crystal": -1.62}]}, "+1": {"guest": 0.75, "nearest_neighbours": [{"element": "N", "count": 4, "mean_charge": -1.63, "in_the_perfect_crystal": -1.61}]}, "0": {"guest": 0.56, "nearest_neighbours": [{"element": "N", "count": 4, "mean_charge": -1.62, "in_the_perfect_crystal": -1.61}]}}}, "second_code": {"method": "Our DFT code repeated the stable states in r²SCAN as single points on VASP's structures and spins, with its own PAW files and its own energies of the elements. It then searched each for a lower electronic state, with the spin free and the atoms held. The structures, the band edges, any change in a larger supercell and any hydrogen-like estimate are taken from the first calculation, so those aren't checked.", "levels_above_valence_band": {"(+4/+3)": {"VASP_eV": 0.18, "dft_eV": 0.21, "difference_as_percent_of_the_gap": 1.3}, "(+3/+2)": {"VASP_eV": 0.42, "dft_eV": 0.42, "difference_as_percent_of_the_gap": 0.0}, "(+2/+1)": {"VASP_eV": 1.09, "dft_eV": 1.11, "difference_as_percent_of_the_gap": 0.8}, "(+1/0)": {"VASP_eV": 2.16, "dft_eV": 2.21, "difference_as_percent_of_the_gap": 2.0}}, "formation_energy_from_the_elements_in_mid_gap": {"VASP_eV": 0.3, "difference_as_percent": -23.3}, "search_by_charge": {"+4": "It found no state more than 0.05 eV lower.", "+3": "It found no state more than 0.05 eV lower.", "+2": "It found no state more than 0.05 eV lower.", "+1": "It found no state more than 0.05 eV lower.", "0": "It found no state more than 0.05 eV lower."}}, "g0w0": {"method": "Our DFT code ran G₀W₀ from r²SCAN, without spin–orbit coupling, on the host's own cell, with a k-mesh of 4×4×2, and on the defect's closed shells, with the supercell's 80 sites and one k-point. A closed shell's quasiparticle gives the level with the atoms held, and our own code corrects that for the cell's size, taking its charge as a point. VASP's energy of the relaxation that follows is added where an electron leaves, and subtracted where one arrives. A level that takes several electrons at once is the mean of its steps. These levels weren't converged in the cell's size or checked against measurements, and a d or f level can depend strongly on the functional from which G₀W₀ starts.", "host's_gap_eV": 2.08, "levels": {"(+4/+3)": {"r²SCAN's_level_as_percent_of_HSE06's_gap": 8, "as_percent_of_its_gap": -5, "steps": [{"from_charge": 3, "to_charge": 4, "G₀W₀'s_level_with_the_atoms_held_eV": -0.33, "change_in_a_larger_supercell_eV": -0.01}]}, "(+3/+2)": {"r²SCAN's_level_as_percent_of_HSE06's_gap": 18, "G₀W₀'s_level_above_its_valence_band_eV": 0.41, "as_percent_of_its_gap": 19, "steps": [{"from_charge": 3, "to_charge": 2, "G₀W₀'s_level_with_the_atoms_held_eV": 1.73, "r²SCAN's_relaxation_energy_eV": 1.15, "change_in_a_larger_supercell_eV": -0.18}]}}}}, "HSE06": {"method": {"name": "HSE06 supercell at one k-point, with the atoms relaxed from where r²SCAN left them after a search in PBEsol, and also from where the other hybrid did, and from the structures that were supplied afterwards, and corrected for its size, with r²SCAN's changes of energy in a larger supercell of 160 atoms", "program": "Our DFT code, after the semilocal runs in VASP 6.6.1, with our own scripts for the search, the relaxations and the size correction", "known_error": "As it's run here, against 9 measured levels of interstitials (all in Si or Ge), this method was 0.13 eV off on average, or 12% of the gap (28% at worst), where guessing mid-gap is 26% off. Any that it didn't find in the gap (2) count as at its edge. That missed our pass mark, since it lacked over a fifth of the levels. It gave no value for 1 more. The tests of the method as it's run here weren't blind: the calculation, and our rules for which values count, were refined after results on those cases had been seen, though nothing was fitted to them."}, "values": {"host_band_gap_eV": 2.27, "stable_charges": [2, 1, 0], "further_charges_may_be_stable": true, "transition_levels": [{"charges": "+2/+1", "above_valence_band_eV": 1.46, "below_conduction_band_eV": 0.81}, {"charges": "+1/0", "above_valence_band_eV": null, "below_conduction_band_eV": null}], "capture_of_a_carrier": {"charge_before": 1, "captures": "hole", "zero_phonon_line_eV": 1.46, "relaxation_energy_eV": 1.08, "mean_phonon_energy_meV": null, "huang_rhys_factor": null, "classical_barrier_to_nonradiative_capture_eV": null, "emission_peak_if_radiative_eV": null, "emission_width_at_300_K_eV": null}}}, "DD-RSH-CAM": {"method": {"name": "DD-RSH-CAM supercell at one k-point, with the atoms relaxed from where r²SCAN left them after a search in PBEsol, and also from where the other hybrid did, and from the structures that were supplied afterwards, and corrected for its size, with r²SCAN's changes of energy in a larger supercell of 160 atoms", "program": "Our DFT code, after the semilocal runs in VASP 6.6.1, with our own scripts for the search, the relaxations and the size correction", "known_error": "As it's run here, against 9 measured levels of interstitials (all in Si or Ge), this method was 0.23 eV off on average, or 20% of the gap (54% at worst), and mostly too high, where guessing mid-gap is 26% off. Any that it didn't find in the gap (2) count as at its edge. That missed our pass mark, since it lacked over a fifth of the levels. It gave no value for 1 more. The tests of the method as it's run here weren't blind: the calculation, and our rules for which values count, were refined after results on those cases had been seen, though nothing was fitted to them."}, "values": {"host_band_gap_eV": 2.31, "stable_charges": null, "transition_levels": [{"charges": "+2/+1", "above_valence_band_eV": null, "below_conduction_band_eV": null}, {"charges": "+1/0", "above_valence_band_eV": null, "below_conduction_band_eV": null}]}}}, "formation_energy_from_the_elements_in_mid_gap": {"about": "The guest comes from its element at 0 K, and any atom that it replaces returns to its own, so no compound limits their chemical potentials. The Fermi level is in the middle of HSE06's gap, and each method has its own lowest charge there. The elements have r²SCAN's structures and magnetic orders in each method, but for weak moments and moves worth under 0.05 eV, and any change that r²SCAN found in a larger supercell is added in each, unless the notes on HSE06 say otherwise. Unless it's noted otherwise, the r²SCAN and rev-vdW-DF2 values are VASP's, shifted by our DFT code's difference from it on single points in r²SCAN. The HSE06 value comes from the same code and supercells as its levels, with no dispersion forces. The rev-vdW-DF2 value comes from single points in VASP on r²SCAN's structures and spins, at each charge within 0.5 eV of the lowest in r²SCAN. HSE06's and rev-vdW-DF2's formation energies haven't been checked against measurements. The charge in mid-gap is +1 in r²SCAN, +2 in HSE06, +1 in rev-vdW-DF2. HSE06's value rests on elemental Co, and a hybrid is poorly suited to a magnetic metal.", "r²SCAN": {"program": "VASP, shifted towards our DFT code", "charge": 1}, "HSE06": {"program": "our DFT code", "charge": 2, "energy_eV": -0.78, "by_charge_with_fermi_level_at_valence_band_top_eV": {"+2": -3.05, "+1": -1.59}}, "rev-vdW-DF2": {"program": "VASP, shifted towards our DFT code", "charge": 1, "energy_eV": 0.54}}, "explaining_quantities": {"about": "These are for the first supercell, and the charges that came out stable, except those whose energy is only an estimate. Each functional relaxes from the last one's structure, and stops once it's predicted to gain under 8 meV more (16 in r²SCAN, after its first step), so distances may be a few hundredths of an Å off its own minimum, or still the last one's. One k-point can split bonds that should be equal, by as much as 6% for a soft centre in a narrow gap, and so a splitting of that size doesn't show a real distortion. A guest's move off its site may be false too. Orbitals are Kohn–Sham ones at the supercell's one k-point, which misses the band edges, and count from that functional's own valence-band top with no correction for the cell's charge, so they aren't transition levels. The nearest atoms needn't all be bonded.", "host_band_edges_on_r²SCAN's_structure_with_the_mean_potentials_aligned": {"r²SCAN": {"valence_band_top_eV": 0.0, "conduction_band_bottom_eV": 1.58}, "HSE06": {"valence_band_top_eV": -0.42, "conduction_band_bottom_eV": 1.85}}, "host_static_permittivity_in_r²SCAN_principal_values": [33.6, 38.1, 57.0], "r²SCAN": {"moments_and_shares": "within VASP's atomic spheres", "by_charge": {"+4": {"nearest_atoms_Å": {"N": [2.0, 2.0, 2.02, 2.02, 2.02, 2.02]}, "the_cell's_moment_μB": 1, "moment_on_the_guest_μB": 0.4, "highest_filled_orbital": {"eV": -0.22, "percent_on_the_guest": 3}, "lowest_empty_orbital": {"eV": 0.1, "percent_on_the_guest": 36}}, "+3": {"nearest_atoms_Å": {"N": [2.02, 2.02, 2.04, 2.04, 2.05, 2.05]}, "largest_move_of_a_host_atom_Å": 0.33, "the_cell's_moment_μB": 0, "highest_filled_orbital": {"eV": -0.12, "percent_on_the_guest": 22}, "lowest_empty_orbital": {"eV": 1.45, "percent_on_the_guest": 52}}, "+2": {"is_settled": false, "nearest_atoms_Å": {"N": [1.96, 1.97, 2.1, 2.27, 2.35]}, "largest_move_of_a_host_atom_Å": 0.42, "the_cell's_moment_μB": 1, "moment_on_the_guest_μB": 1.09, "highest_filled_orbital": {"eV": 0.06, "percent_on_the_guest": 53}, "lowest_empty_orbital": {"eV": 1.19, "percent_on_the_guest": 54}}, "+1": {"nearest_atoms_Å": {"N": [2.01, 2.02, 2.15, 2.17]}, "largest_move_of_a_host_atom_Å": 0.17, "the_cell's_moment_μB": 2, "moment_on_the_guest_μB": 1.81, "highest_filled_orbital": {"eV": 0.22, "percent_on_the_guest": 62}, "lowest_empty_orbital": {"eV": 1.93, "percent_on_the_guest": 32}}, "0": {"nearest_atoms_Å": {"N": [2.0, 2.01, 2.07, 2.11]}, "largest_move_of_a_host_atom_Å": 0.18, "the_cell's_moment_μB": 1, "moment_on_the_guest_μB": 1.26, "highest_filled_orbital": {"eV": 1.41, "percent_on_the_guest": 58}, "lowest_empty_orbital": {"eV": 2.07, "percent_on_the_guest": 7}}}}, "HSE06": {"moments_and_shares": "Hirshfeld's and Voronoi's, in our DFT code", "by_charge": {"+2": {"nearest_atoms_Å": {"N": [2.2, 2.21, 2.22, 2.22, 2.62, 2.64, 2.68]}, "largest_move_of_a_host_atom_Å": 0.22, "the_cell's_moment_μB": 3, "moment_on_the_guest_μB": 2.63, "highest_filled_orbital": {"eV": -0.28, "percent_on_the_guest": 0}, "lowest_empty_orbital": {"eV": 2.75, "percent_on_the_guest": 11}}, "+1": {"nearest_atoms_Å": {"N": [2.02, 2.03, 2.17, 2.18]}, "largest_move_of_a_host_atom_Å": 0.17, "the_cell's_moment_μB": 2, "moment_on_the_guest_μB": 1.88, "highest_filled_orbital": {"eV": 0.03, "percent_on_the_guest": 40}, "lowest_empty_orbital": {"eV": 2.79, "percent_on_the_guest": 3}}}}, "DD-RSH-CAM": {"moments_and_shares": "Hirshfeld's and Voronoi's, in our DFT code", "by_charge": {"+2": {"is_settled": false, "nearest_atoms_Å": {"N": [2.2, 2.21, 2.23, 2.23, 2.62, 2.64, 2.66]}, "largest_move_of_a_host_atom_Å": 0.22, "the_cell's_moment_μB": 3, "moment_on_the_guest_μB": 2.76, "highest_filled_orbital": {"eV": -0.28, "percent_on_the_guest": 0}, "lowest_empty_orbital": {"eV": 2.82, "percent_on_the_guest": 1}}}}}, "structure": {"host": {"relaxed_in": "r²SCAN", "relaxed_by": "our DFT code", "cell": {"a": 3.872, "b": 10.262, "c": 10.298}, "sites": [["Ta", "4c", 0, 0.1966, 0.25], ["Ta", "8f", 0, 0.1334, 0.56], ["N", "4c", 0, 0.763, 0.25], ["N", "8f", 0, 0.047, 0.1187], ["N", "8f", 0, 0.3079, 0.0741]], "starting_structure": "a measured one from the Crystallography Open Database"}, "defect_in_r²SCAN": {"supercell_vectors_Å": [[0.0, -10.262, 0.0], [0.0, 0.0, 10.298], [-9.681, -5.131, 0.0]], "the_16_nearest_atoms_from_the_guest_by_charge_Å": {"+4": [["N", 1.56, 0.45, 1.16], ["N", -1.57, -0.45, -1.16], ["N", 0.0, -1.88, 0.74], ["N", 0.0, 1.88, -0.74], ["N", -1.59, 0.45, 1.16], ["N", 1.59, -0.45, -1.16], ["Ta", -2.01, -1.48, 0.75], ["Ta", 2.01, 1.48, -0.76], ["Ta", 2.02, -1.49, 0.73], ["Ta", -2.02, 1.48, -0.73], ["N", 1.92, 3.08, 0.7], ["N", -1.92, -3.08, -0.7], ["N", -1.93, 3.08, 0.7], ["N", 1.93, -3.08, -0.71], ["N", 0.0, 2.75, 2.56], ["N", 0.0, -2.75, -2.57]], "+3": [["N", 0.0, -1.88, 0.75], ["N", 0.0, 1.88, -0.75], ["N", 1.62, 0.45, 1.17], ["N", -1.62, 0.45, 1.17], ["N", -1.62, -0.45, -1.17], ["N", 1.62, -0.45, -1.17], ["Ta", -2.0, -1.47, 0.72], ["Ta", 2.0, 1.47, -0.73], ["Ta", 2.01, -1.47, 0.71], ["Ta", -2.01, 1.47, -0.72], ["N", 1.93, 3.11, 0.71], ["N", -1.93, 3.11, 0.71], ["N", 1.93, -3.11, -0.71], ["N", -1.93, -3.11, -0.71], ["N", 0.0, 2.74, 2.56], ["Ta", 1.9, 1.98, 2.57]], "+2, not settled": [["N", -1.96, -0.01, -0.01], ["N", 1.97, -0.01, -0.01], ["N", 0.01, -2.07, -0.35], ["N", 0.0, 1.92, 1.21], ["N", 0.01, 1.4, -1.88], ["Ta", -1.98, -1.9, -0.64], ["Ta", 1.99, -1.9, -0.65], ["Ta", 1.99, 1.54, 1.36], ["Ta", -2.0, 1.54, 1.36], ["Ta", -1.98, 0.88, -1.92], ["Ta", 1.98, 0.88, -1.92], ["Ta", 0.01, 3.26, -0.58], ["N", -1.96, -0.02, 2.69], ["N", -1.99, -0.97, -2.48], ["N", 1.97, -0.02, 2.69], ["N", -1.94, 2.68, -0.46]], "+1": [["N", 1.98, -0.37, 0.06], ["N", -1.99, -0.37, 0.07], ["N", 0.0, 1.07, -1.87], ["N", 0.0, 1.71, 1.33], ["Ta", 1.98, 1.21, 1.42], ["Ta", -1.99, 1.21, 1.42], ["Ta", 1.98, 0.54, -1.84], ["Ta", -1.98, 0.54, -1.84], ["N", 0.0, -2.79, -0.43], ["Ta", 0.01, 2.93, -0.56], ["Ta", -1.96, -2.23, -0.58], ["Ta", 1.97, -2.24, -0.58], ["N", -1.95, 2.33, -0.42], ["N", 1.95, 2.34, -0.42], ["N", -1.96, -1.32, -2.41], ["N", 1.97, -1.32, -2.42]], "0": [["N", 1.95, -0.45, 0.1], ["N", -1.96, -0.45, 0.1], ["N", 0.0, 0.96, -1.84], ["N", -0.01, 1.61, 1.37], ["Ta", 1.96, 1.12, 1.44], ["Ta", -1.98, 1.12, 1.44], ["Ta", 1.97, 0.44, -1.8], ["Ta", -1.98, 0.44, -1.8], ["Ta", 0.0, 2.81, -0.54], ["N", 1.96, 2.26, -0.39], ["N", -1.97, 2.25, -0.39], ["N", 0.0, -2.99, -0.4], ["Ta", -1.9, -2.31, -0.54], ["Ta", 1.9, -2.31, -0.55], ["N", 1.97, -1.41, -2.39], ["N", -1.98, -1.42, -2.38]]}}}, "notes": {"on all the methods": ["Charges from +4 to −1 were calculated, in a supercell of 80 atoms whose images lie 10.3 Å apart. There, at one mean-value k-point, away from Γ, VASP relaxed 112 defect structures with PBEsol, and then, with r²SCAN, the best at each charge that the defect held. A relaxation stops, often at its first step in the second functional, once it is predicted to gain under 4 meV more in the first or 8 meV in the second (16 after its first step), and that gain is counted. One that runs out of steps may have up to 50 meV left. The size correction (after Kumagai and Oba) uses a static permittivity of 34 to 57 by axis. Of the structures in PBEsol, 64 began from random places, at charges of +4, +3, +2, +1, 0 and −1, and seven of these came to no usable end. Where PBEsol left other forms near the best there, the lowest few were relaxed in r²SCAN too. Last, six in PBEsol began from the best structure of a nearby charge. That stage found no clearly lower state that is counted. Since the first supercell's size can decide between close structures, one more of them, at a charge of +2, was relaxed in r²SCAN in a larger one too. No clearly lower state came of that. After all that, one more structure was supplied, since other runs of ours suggested a lower state or a further stable charge. At +2 there was one that we had relaxed from HSE06's structure in a first pass. That one was relaxed in r²SCAN in the first supercell and, if it was sound there, in the larger one, which decides. At +2 it gave no clearly lower state that is counted in r²SCAN.", "But for what was supplied, only its likeliest places and some random ones were calculated, so a lower one may have been missed.", "A guest that takes a host atom's site, and leaves that atom between the others, can count as this defect too, but the search often misses such forms. The values aren't compared with those of the two as separate defects, which may cost less.", "Only the nearest neighbours are listed, so longer bonds may be left out.", "Every value leaves out spin–orbit coupling, which in r²SCAN hardly changes the host's gap.", "The host was relaxed with its symmetry kept. On a coarser k-mesh that both codes took, VASP's gap with the supercell's PAW files differs from our DFT code's in HSE06 by −0.074 eV (−3.2%), and in DD-RSH-CAM by −0.147 eV (−6.4%). The conduction-band bottom is set by our DFT code's gap, so depths below it from VASP's cells would change by as much against VASP's own.", "DD-RSH-CAM's share of exact exchange comes from the electronic permittivity in r²SCAN, and wasn't made self-consistent. Fitted to the screening in the random-phase approximation on r²SCAN's bands, its inverse range is 1.43 Å⁻¹.", "The search can still miss a lower structure. In 91 settled defects of a random sample, twelve further random starting structures at each charge that they held lowered the least energy at some Fermi level by over 0.1 eV in 11, in r²SCAN's first supercell. The median of those falls was 0.4 eV (17% of the gap), and the largest 1.9 eV. Counting unstable charges too, 27 of 424 states fell by over 0.1 eV. This record's values include no such further random structures.", "To scale any error here, 0.1 eV is 4.4% of this crystal's gap in HSE06. The tests and other runs of ours that the methods' notes cite mostly used earlier builds of the programs."], "on r²SCAN": ["Aligned by the mean electrostatic potential, HSE06's valence-band top lies 0.42 eV below r²SCAN's, and its conduction-band bottom 0.26 eV above r²SCAN's, whose gap is 1.58 eV with the supercell's settings. Unless it is said below, a deep level stays put while those edges move, so its depth changes by that edge's shift.", "With r²SCAN, VASP also relaxed the states that are stable or nearly so in a larger supercell, of 160 atoms whose images lie 12.9 Å apart, and corrected them likewise. That changed their energies by −0.04 eV at +4, −0.05 eV at +3, −0.23 eV at +2, −0.03 eV at +1, 0.00 eV at 0 and +0.02 eV at −1. The results include those changes, while the structures and the relaxation that follows a capture are the first cell's. Any other charge takes the change of the nearest one that was repeated. Counting from the valence-band top, the first cell alone gave (+4/+3) at 0.19 eV; (+3/+2) at 0.59 eV; (+2/+1) at 0.89 eV; (+1/0) at 2.12 eV. A still larger cell might move (+3/+2) and (+2/+1) by up to as much again, either way.", "No negative state was found to be stable in the gap (though the crossing (0/−1) lies only 0.22 eV inside the conduction band).", "At a charge of +3, it has 6 N at 2.02 to 2.05 Å. At a charge of +2, with one unpaired electron and 86% of the atoms' spin on one Co, it has 5 N at 1.96 to 2.35 Å. At a charge of +4, with one unpaired electron and 39% of the atoms' spin on one Co, it has 6 N at 2.00 to 2.02 Å. At a charge of +1, with two unpaired electrons and 87% of the atoms' spin on one Co, it has 4 N at 2.01 to 2.17 Å. At a charge of 0, with one unpaired electron and 77% of the atoms' spin on one Co, it has 4 N at 2.00 to 2.11 Å.", "At a charge of +2 the defect can capture an electron from the conduction-band bottom, which frees 1.18 eV. The atoms then move, by 3.8 amu^½ Å in mass-weighted distance, and give 0.74 eV to phonons, so the emission peaks at 0.44 eV. Of that relaxation, 0.14 eV is the correction for the cell's size, mostly for the ions' polarisation beyond it. The motion and its forces are only those within the cell. By the forces that set off that motion, the phonons' mean energy is 50 meV, and so the Huang–Rhys factor is 15. That makes the band 0.45 eV wide at half its height in the cold, and 0.52 eV at 300 K. The two states' parabolas cross 0.07 eV up, which is the classical barrier to capture without light. Any error in HSE06's gap passes into these energies. Stiff modes rule the phonons' mean energy, so the Huang–Rhys factor is a lower bound. This isn't the light of a transition within Co's own d or f shells, which wasn't calculated. By these energies so much of what the capture frees goes to phonons that it would hardly give light, so its peak and width are only for information. In our tests of an earlier version of this method in GaN, emission peaks were 0.15 to 0.9 eV too low, or 4 to 26% of its gap.", "Where Co has a partly filled d or f shell, its levels are less sure, since r²SCAN misplaces such a shell. The spin isn't settled, since in the first supercell, with three unpaired electrons the charge of +2 lies only about 0.07 eV higher than with one. That near the valence-band top, and at so high a charge, (+4/+3) may not lie in the gap at all, given the error of the correction for the cell's size.", "With the Fermi level less than 1.00 eV above the valence-band top its energy is below zero, so it would form until it had pushed the Fermi level back.", "The level (+4/+3) lies inside r²SCAN's own valence band, and would leave the gap if it moved with that edge to HSE06's. The level (+3/+2) lies inside r²SCAN's own valence band, and would leave the gap if it moved with that edge to HSE06's. The charge +3 is stable by only 0.12 eV, which is within this method's error, so it may not be stable at all.", "The chemical potentials rest on energies at 0 K in r²SCAN, by our DFT code, of the elements, the host and any competing phases, each relaxed within its symmetry and searched for lower magnetic states in small cells. Those phases were picked from lists of known and predicted crystals by earlier calculations and learned potentials' estimates, so one may have been missed. Unmeasured cells that seem to be only the host with a little of the guest weren't counted."], "on HSE06": ["Our DFT code then relaxed the perfect cell and ten of the defect's structures in HSE06, on the same lattice. The perfect cell's atoms moved by up to 0.01 Å, which gained 0.03 eV, and the defect's structures were given the same moves beforehand. The valence-band top and the gap of 2.27 eV are HSE06's by our DFT code for the crystal's own cell, whose atoms were relaxed likewise, but on a k-mesh and with its symmetry kept. That hardly changed the gap.", "At each structure's end our DFT code searched for a lower electronic state, with the net spin free. The atoms were held in that search, so it can miss a state that is lower only once they have moved. At a charge of −1 it found a state 0.07 eV lower, with a net moment of 0.0 μB, which isn't counted, since a carrier is in a band or a wide orbital there, which gains too much by exchange with itself in so small a cell.", "At a charge of +2 the defect was also relaxed from the structure and spin that it has in DD-RSH-CAM, which gave the state that counts, whose gain on relaxing is from there. Last, this hybrid relaxed the defect straight from each supplied structure. At +2 that gave no clearly lower state that is counted.", "With r²SCAN, VASP also relaxed the states that are stable or nearly so in a larger supercell, of 160 atoms whose images lie 12.9 Å apart, and corrected them likewise. That changed their energies by −0.04 eV at +4, −0.05 eV at +3, −0.23 eV at +2, −0.03 eV at +1, 0.00 eV at 0 and +0.02 eV at −1. HSE06 wasn't run in that cell, and its energies at those charges are given the same changes. A still larger cell might move a level by up to as much again, either way. Any other charge takes the change of the nearest one that was repeated. But the hybrid's state takes −0.02 eV at +2 instead, which is r²SCAN's change for another of its structures or spins.", "As the Fermi level rises through the gap, the defect's charge goes from +2 to +1, then 0. (+2/+1) lies 1.46 eV above the valence-band top and 0.81 eV below the conduction-band bottom. (+1/0) isn't settled: at a charge of 0, a further electron may well be held like the one before it, but this method can't show by how much. It isn't known whether the defect can turn negative.", "Counting from the valence-band top, the study from r²SCAN's energies, in the same gap, has (+4/+3) at 0.18 eV; (+3/+2) at 0.42 eV; (+2/+1) at 1.09 eV; (+1/0) at 2.16 eV.", "At a charge of +2, with three unpaired electrons and 87% of the atoms' spin on one Co, it has 7 N at 2.20 to 2.68 Å. At a charge of +1, with two unpaired electrons and 88% of the atoms' spin on one Co, it has 4 N at 2.02 to 2.18 Å.", "At a charge of +3 it can rearrange, but the best such structure that was found misses being stable by 0.22 eV where it comes nearest: it has 6 N at 2.02 to 2.05 Å.", "The defect's own relaxation in HSE06 gained 0.02 eV at +4, 0.01 eV at +3, 0.01 eV at +2, 0.01 eV at +1, 0.05 eV at 0 and 0.04 eV at −1.", "At a charge of +1 the defect can capture a hole from the valence-band top, which frees 1.46 eV. The atoms then rearrange, by 12.5 amu^½ Å in mass-weighted distance, and give 1.08 eV to phonons, so the emission peaks at 0.38 eV. Of that relaxation, 0.16 eV is the correction for the cell's size, mostly for the ions' polarisation beyond it. The motion and its forces are only those within the cell. An atom moves by 1.5 Å or more, even to the nearest copy of the final structure. Any error in HSE06's gap passes into these energies. So this capture's relaxation may include a step from one well to another, which one pair of parabolas doesn't describe, and no phonon energy, Huang–Rhys factor, barrier or width is given. This isn't the light of a transition within Co's own d or f shells, which wasn't calculated. By these energies so much of what the capture frees goes to phonons that it would hardly give light, so its peak is only for information. This hybrid's light, as it's calculated here, wasn't checked against measurement.", "Where Co has a partly filled d or f shell, its levels are less sure, since its starting structures and spins come mostly from semilocal functionals, and a hybrid too can misplace such a shell.", "These further numbers aren't settled. By HSE06's own states, at +4, +3, +2, +1, 0 and −1, (+1/0) lies 0.31 eV inside the conduction band."], "on DD-RSH-CAM": ["Our DFT code then relaxed the perfect cell and twelve of the defect's structures in DD-RSH-CAM, on the same lattice. The perfect cell's atoms moved by up to 0.01 Å, which gained 0.04 eV, and the defect's structures were given the same moves beforehand. The valence-band top and the gap of 2.31 eV are DD-RSH-CAM's by our DFT code for the crystal's own cell, whose atoms were relaxed likewise, but on a k-mesh and with its symmetry kept. That widened the gap by 0.01 eV. DD-RSH-CAM's share of exact exchange falls from 100% at short range to 11% at long range, which is the inverse of the crystal's electronic permittivity, and is half way between at 0.3 Å. Where a band edge is made of d levels whose shell isn't full, DD-RSH-CAM's gap can be far too wide: by 1 to 3 eV in the monoxides from MnO to NiO (Liu et al., 2020, J. Phys.: Condens. Matter 32, 015502). In our tests it is 0.7 eV too wide in TiO₂, whose shell is empty, and in LiCoO₂, whose cobalt has no moment, it is 6.5 eV where HSE06 gives 4.2.", "At each structure's end our DFT code searched for a lower electronic state, with the net spin free. The atoms were held in that search, so it can miss a state that is lower only once they have moved. At a charge of +4 the state that counts is that search's, with five unpaired electrons, and lies 0.51 eV below the state with one unpaired electron from which the search began, which is part of its gain on relaxing. At a charge of +3 the state that counts is that search's, with four unpaired electrons, and lies 0.65 eV below the state with no net spin from which the search began, which is part of its gain on relaxing. At a charge of +2 the state that counts is that search's, with three unpaired electrons, and lies 1.61 eV below the state with one unpaired electron from which the search began, which is part of its gain on relaxing. At a charge of −1 the state that counts is that search's, with two unpaired electrons, and lies 1.99 eV below the state with no net spin from which the search began, which is part of its gain on relaxing.", "At a charge of +4 the defect was also relaxed from the structure and spin that it has in HSE06, which gave no clearly lower state that it holds tightly. At a charge of +3 the defect was also relaxed from the structure and spin that it has in HSE06, which gave no clearly lower state that it holds tightly. At a charge of +2 the defect was also relaxed from the structure and spin that it has in HSE06, which didn't finish soundly. Last, this hybrid relaxed the defect straight from each supplied structure. At +2 that gave no clearly lower state that is counted.", "With r²SCAN, VASP also relaxed the states that are stable or nearly so in a larger supercell, of 160 atoms whose images lie 12.9 Å apart, and corrected them likewise. That changed their energies by −0.04 eV at +4, −0.05 eV at +3, −0.23 eV at +2, −0.03 eV at +1, 0.00 eV at 0 and +0.02 eV at −1. DD-RSH-CAM wasn't run in that cell, and its energies at those charges are given the same changes. A still larger cell might move a level by up to as much again, either way. Any other charge takes the change of the nearest one that was repeated. But the hybrid's state takes −0.02 eV at +2 instead, which is r²SCAN's change for another of its structures or spins.", "As the Fermi level rises through the gap, the defect's charge seems to go from +2 to +1, then 0. (+2/+1) isn't settled: at a charge of +1, a further electron may well be held like the one before it, but this method can't show by how much. (+1/0) isn't settled: at a charge of +1, a further electron may well be held like the one before it, but this method can't show by how much. It isn't known whether the defect can turn negative.", "Counting from the valence-band top, the study from r²SCAN's energies, in HSE06's gap of 2.3 eV, has (+4/+3) at 0.18 eV; (+3/+2) at 0.42 eV; (+2/+1) at 1.09 eV; (+1/0) at 2.16 eV. That puts (+4/+3) 2.09 eV, (+3/+2) 1.85 eV, (+2/+1) 1.18 eV and (+1/0) 0.11 eV below HSE06's conduction-band bottom.", "At a charge of +2, with three unpaired electrons and 92% of the atoms' spin on one Co, it has 7 N at 2.20 to 2.66 Å.", "In DD-RSH-CAM some of the charge is in a band at a charge of 0, so that state is left out.", "At a charge of +2 the run of a structure that isn't among the stable ones in r²SCAN didn't finish soundly, and is left out.", "The defect's own relaxation in DD-RSH-CAM gained 0.76 eV at +4, 0.67 eV at +3, 1.71 eV at +2, 0.05 eV at +1 and 2.54 eV at −1.", "Where Co has a partly filled d or f shell, its levels are less sure, since its starting structures and spins come mostly from semilocal functionals, and a hybrid too can misplace such a shell.", "These further numbers aren't settled. A state at a charge of 0 isn't counted, since some of the charge is in a band. If it is counted, then by DD-RSH-CAM's own states, at +4, +3, +2, +1, 0 and −1, (+2/+1) lies 0.23 eV inside the conduction band, and (+1/0) lies 0.31 eV inside the conduction band. The energy of so spread an electron depends on the cell. At its one k-point, the perfect crystal's lowest empty level lies 0.55 eV above the conduction-band bottom, and the electron gains up to 0.19 eV by exchange with itself."]}, "run_times": ["HSE06 single point, with a search for lower states, in our DFT code, 2 runs (80 to 81 atoms): 674 to 2,277 s each on 8 vCPUs (AMD EPYC).", "HSE06 relaxation, with a search for lower states, in our DFT code, 11 runs (80 to 81 atoms): 453 to 14,852 s each on 8 vCPUs (AMD EPYC, Intel Xeon).", "HSE06 band edges of the host in our DFT code (16 atoms): 33 s on 16 vCPUs (AMD EPYC).", "HSE06 relaxation of the host's own cell in our DFT code (16 atoms): 104 s on 8 vCPUs (AMD EPYC).", "HSE06 band edges of the host in our DFT code (16 atoms): 78 s on 8 vCPUs (AMD EPYC).", "DD-RSH-CAM single point, with a search for lower states, in our DFT code (80 atoms): 1,794 s on 8 vCPUs (Intel Xeon).", "DD-RSH-CAM relaxation, with a search for lower states, in our DFT code, 11 runs (80 to 81 atoms): 1,071 to 22,797 s each on 8 vCPUs (AMD EPYC, Intel Xeon).", "DD-RSH-CAM band edges of the host in our DFT code (16 atoms): 43 s on 16 vCPUs (AMD EPYC).", "DD-RSH-CAM relaxation of the host's own cell in our DFT code (16 atoms): 138 s on 8 vCPUs (AMD EPYC).", "DD-RSH-CAM band edges of the host in our DFT code (16 atoms): 245 s on 8 vCPUs (Intel Xeon).", "DD-RSH-CAM relaxation, with a search for lower states, in our DFT code, which ended unfinished, 2 runs: 21,607 to 21,666 s each on 8 vCPUs (Intel Xeon).", "HSE06 single point of a reference in our DFT code (2 atoms): 349 s on 8 vCPUs (AMD EPYC).", "r²SCAN single point, with a search for lower states, in our DFT code, 6 runs (80 to 81 atoms): 65 to 616 s each on 8 vCPUs (AMD EPYC, Intel Xeon).", "r²SCAN single point of a reference in our DFT code (2 atoms): 28 s on 8 vCPUs (AMD EPYC).", "G₀W₀ of the host in our DFT code (16 atoms): 69 s on 16 vCPUs (Intel Xeon).", "G₀W₀ of a doped supercell in our DFT code (81 atoms): 99 s on 16 vCPUs (Intel Xeon)."]}